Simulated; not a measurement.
{"formula": "Y6PdBr10", "space_group": "P-1", "property": "lattice thermal conductivity", "of": {"temperature_K": 300}, "method": {"name": "the phonons' Boltzmann equation with three-phonon, four-phonon and isotope scattering, and wave-like tunnelling between branches, on forces from r²SCAN+rVV10", "program": "The DFT code, phono3py 4.13 and FourPhonon 1.3, with our own scripts for the force constants", "known_error": "In our test of r²SCAN near 300 K on 44 crystals that are bonded in three dimensions, it lay typically 13% above single crystals' measured values and 50% above polycrystals', and one in ten was off by a factor of 2."}, "notes": ["The crystal is taken as perfectly ordered, and any mixing of its elements on one kind of site, as in a solid solution, would usually lower the conductivity, and greatly if their masses differ widely.", "The conductivity is a mean over directions, for the perfect lattice as it is at 0 K, whether or not that survives to this temperature.", "The force constants were fitted to the forces in 142 randomly displaced supercells, with Born charges found by perturbation theory with r²SCAN.", "The strongest bonds set the cubic forces' share, which says little of a loosely held atom.", "The carriers' medians are weighted by the heat that each mode carries, and that of the free path needn't be the product of the other two. These medians follow whichever modes still carry the heat, so more scattering can raise them.", "Branches are counted from the lowest at each wavevector.", "The phonons' mesh has 441 wavevectors, and a listed mode's share of the heat is that of all its equivalent wavevectors together. The modes nearest Γ also stand for the longer waves that the mesh misses, so their shares, and those of the lowest frequencies, depend on the mesh.", "Tunnelling between branches is in the conductivity, and is left out of the shares of the heat and of the medians.", "An element's sites are numbered in the order in which the structure lists them.", "Wavevectors q are in the reciprocal axes of the conventional cell."], "caution": "The crystal's structure or ground state is in some doubt; see the notes after the results.", "values": {"conductivity_W_per_m_K": 0.86, "conductivity_by_axis_W_per_m_K": {"a": 1.1, "b": 0.91, "c": 0.83}, "principal_conductivities_W_per_m_K": [0.57, 0.94, 1.1], "isotopically_pure_conductivity_W_per_m_K": 0.87, "conductivity_in_100_nm_grains_W_per_m_K": 0.67, "conductivity_by_axis_within_one_100_nm_grain_W_per_m_K": {"a": 0.81, "b": 0.71, "c": 0.65}, "frequency_below_which_heat_is_carried_in_100_nm_grains_cm-1": {"50%": 27, "90%": 123}, "percent_of_heat_by_the_lowest_three_branches_in_100_nm_grains": 72, "lattice_thermal_diffusivity_mm2_per_s": 0.66, "isochoric_heat_capacity_MJ_per_m3_K": 1.3, "heat_carriers": {"median_free_path_nm": 28, "median_speed_km_per_s": 1.6, "median_lifetime_ps": 15, "percent_of_heat_capacity_that_carries_half_the_heat": 0.6}, "frequency_below_which_heat_is_carried_cm-1": {"50%": 23, "90%": 99}, "percent_of_heat_by_frequency_cm-1": {"0 to 20": 36, "20 to 40": 44, "40 to 60": 5, "60 to 80": 4, "80 to 100": 2, "100 to 120": 2, "120 to 140": 3, "140 to 160": 2, "over 160": 3}, "percent_of_heat_by_branch": {"1": 27, "2": 30, "3": 23, "4": 1, "5": 1, "6": 1, "7 to 51": 18}, "modes_that_carry_the_most_heat": [{"branch": 3, "at": "q = (0, 0, 1/7)", "equivalent_wavevectors": 2, "frequency_cm-1": 18, "speed_km_per_s": 3.3, "lifetime_ps": 29, "percent_of_heat": 2.6}, {"branch": 3, "at": "q = (0, 1/7, −1/7)", "equivalent_wavevectors": 2, "frequency_cm-1": 22, "speed_km_per_s": 3.1, "lifetime_ps": 25, "percent_of_heat": 2.2}, {"branch": 3, "at": "q = (0, 1/7, 0)", "equivalent_wavevectors": 2, "frequency_cm-1": 20, "speed_km_per_s": 3.3, "lifetime_ps": 23, "percent_of_heat": 2.2}, {"branch": 3, "at": "q = (1/9, 0, 0)", "equivalent_wavevectors": 2, "frequency_cm-1": 17, "speed_km_per_s": 3.0, "lifetime_ps": 27, "percent_of_heat": 2.1}, {"branch": 3, "at": "q = (1/9, −1/7, 0)", "equivalent_wavevectors": 2, "frequency_cm-1": 22, "speed_km_per_s": 3.2, "lifetime_ps": 22, "percent_of_heat": 2.0}, {"branch": 2, "at": "q = (1/9, 0, −1/7)", "equivalent_wavevectors": 2, "frequency_cm-1": 15, "speed_km_per_s": 2.2, "lifetime_ps": 42, "percent_of_heat": 1.7}, {"branch": 2, "at": "q = (1/9, −1/7, 0)", "equivalent_wavevectors": 2, "frequency_cm-1": 14, "speed_km_per_s": 2.1, "lifetime_ps": 38, "percent_of_heat": 1.5}, {"branch": 3, "at": "q = (1/9, −1/7, 1/7)", "equivalent_wavevectors": 2, "frequency_cm-1": 24, "speed_km_per_s": 2.9, "lifetime_ps": 23, "percent_of_heat": 1.5}], "heat_capacity_weighted_anharmonic_linewidth_percent_of_frequency": 2.7, "cubic_forces_at_classical_thermal_displacements_percent_of_harmonic": 20, "four_phonon_percent_of_heat_carrying_phonons_scattering": 14, "tunnelling_percent_of_conductivity": 15}, "structure": {"cell": {"a": 7.213, "b": 9.058, "c": 9.062, "alpha": 108.76, "beta": 97.17, "gamma": 106.13}, "sites": [["Y", "2i", 0.0227, 0.6912, 0.9009], ["Y", "2i", 0.1254, 0.0423, 0.7455], ["Y", "2i", 0.3742, 0.1437, 0.1847], ["Pd", "1a", 0, 0, 0], ["Br", "2i", 0.0898, 0.371, 0.8206], ["Br", "2i", 0.2016, 0.7288, 0.637], ["Br", "2i", 0.2673, 0.084, 0.4645], ["Br", "2i", 0.373, 0.4702, 0.2781], ["Br", "2i", 0.4479, 0.8182, 0.0881]], "relaxed_in": "r²SCAN+rVV10", "starting_structure": "a calculated one from the Materials Project"}, "ground_state": {"method": "r²SCAN+rVV10", "program": "dft", "energy_above_hull_meV_per_atom": 14, "magnetic_order": "none"}, "notes_on_the_results": {"notes": ["The direction of the lowest principal value lies 35° from the normal to a and b.", "The conductivity would be 17% higher without four-phonon scattering, and unchanged in the relaxation-time approximation.", "Our own correction for the longest sound waves, which phono3py's mesh samples poorly, gives 13% of the conductivity.", "The grains' walls are taken to scatter every phonon. The conductivity in grains includes 0.13 W/(m K) of tunnelling, which was calculated again with the walls' scattering added to the modes' widths. The values by axis within one grain include tunnelling.", "Tunnelling isn't calculated again for the mean values without four-phonon scattering and with one isotope of each element, but is held at 0.13 W/(m K).", "By the fitted force constants, the lowest optical mode at Γ is 39 cm⁻¹, with 97% of its kinetic energy on Br (43% on Br1 and 27% on Br4); and the lowest mode of the waves that double the cell, at q = (0, 0, 1/2), is 21 cm⁻¹, with 49% of its kinetic energy on Br (13% on Br1 and 13% on Br5) and 42% on Y (15% on Y1 and 14% on Y3). Under 40 cm⁻¹ the fit can be off by tens of cm⁻¹, and can hide a weak instability. A mode can be low because its atoms are heavy, so these shares needn't show which atom is held most loosely.", "A separate calculation of its harmonic spectrum, by frozen waves, found no imaginary mode at its own wavevectors.", "The remaining notes are on the crystal's structure and ground state.", "In r²SCAN+rVV10, a gap as narrow as this crystal's is often half the real one, or less."]}, "run_times": {"this_property": ["Drawing of randomly displaced supercells: 2 s on 4 vCPUs (AMD EPYC).", "r²SCAN+rVV10 single point, 146 runs: from 8 s (51 atoms, 4 k-points) to 81 s (85 atoms, 9 k-points) on 16 vCPUs, summing to 52 min.", "r²SCAN DFPT permittivity and Born charges with their ground state (17 atoms, 80 k-points, 150-point k-mesh for the density and further k-points of its own for the field's response): 9.7 min on 16 vCPUs (AMD EPYC).", "phono3py and FourPhonon, phonon Boltzmann transport with three-phonon scattering and randomly sampled four-phonon processes, after a fit of force constants to given forces (17 atoms, 441 three-phonon q-points): 16 min on 16 vCPUs (AMD EPYC).", "Together these used 21 vCPU-hours."]}}